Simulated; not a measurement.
{"material": "amorphous Sb₃₂As₁₃Te₅₅", "nominal_atomic_percent": {"As": 13.0, "Sb": 32.0, "Te": 55.0}, "how_its_cells_were_made": "A learned potential (a NEP) cooled 6 melts of about 100 atoms (starting temperature 1200 K) at 0.7 to 6.3 K/ps, under 0.3 GPa, and another, PET-MAD, annealed them. VASP, in r²SCAN+rVV10 without spin, then relaxed each glass's atoms and volume at 0 K. The melts were cooled under a load, which was chosen to bring six trial glasses near their measured densities. So fast a quench leaves more disorder than a real glass has, and the composition may really crystallise or unmix.", "remarks": ["Some of these results are doubtful; see the notes after them."], "cell": "Number 4 of 5. One cell's values scatter about the glass's.", "atoms_in_the_cell": {"As": 13, "Sb": 31, "Te": 54}, "structure": {"method": "A learned potential's quench, last relaxed in r²SCAN+rVV10 by our DFT code.", "cubic_cell_side_angstrom": 14.871, "positions_angstrom": {"As": [[3.23, 0.97, 12.13], [0.47, 14.75, 6.22], [13.31, 14.51, 4.88], [10.94, 0.55, 12.83], [2.05, 0.32, 4.41], [1.33, 8.72, 2.05], [9.3, 0.32, 14.71], [2.43, 9.79, 12.99], [9.12, 10.22, 7.55], [9.14, 12.41, 8.71], [3.88, 1.62, 7.78], [9.56, 6.3, 12.08], [7.22, 0.09, 13.43]], "Sb": [[7.54, 6.69, 1.78], [4.82, 6.63, 4.62], [9.17, 12.48, 0.25], [10.9, 14.02, 7.34], [3.06, 14.2, 9.09], [0.82, 5.98, 3.54], [4.59, 0.16, 5.55], [10.12, 12.2, 11.26], [3.71, 8.25, 0.78], [4.32, 0.16, 1.32], [14.03, 12.88, 2.85], [7.26, 7.67, 12.36], [14.38, 4.5, 7.35], [14.58, 2.72, 14.38], [4.06, 4.26, 6.32], [3.8, 3.11, 13.76], [6.23, 6.04, 9.99], [9.85, 9.7, 3.8], [0.4, 12.26, 7.27], [8.39, 13.62, 4.09], [11.87, 7.88, 7.99], [6.34, 1.95, 8.91], [10.9, 8.61, 14.7], [2.46, 10.13, 4.06], [13.56, 2.09, 3.79], [13.39, 10.38, 11.33], [6.57, 12.76, 7.93], [2.43, 3.35, 10.11], [3.45, 9.66, 9.18], [11.39, 5.9, 3.88], [8.77, 4.15, 13.42]], "Te": [[2.74, 5.66, 8.48], [14.5, 10.78, 4.95], [7.56, 0.37, 6.66], [2.05, 13.19, 2.69], [5.89, 8.28, 7.83], [8.94, 0.66, 11.07], [0.07, 2.24, 9.09], [5.83, 3.51, 11.42], [8.42, 9.43, 0.97], [9.93, 5.48, 0.83], [11.72, 11.36, 14.06], [6.19, 10.26, 9.77], [7.46, 10.81, 5.53], [2.26, 7.84, 5.75], [3.36, 7.86, 11.42], [9.08, 7.02, 5.05], [14.26, 8.31, 13.16], [14.34, 9.09, 8.84], [10.54, 1.52, 8.86], [5.51, 13.77, 10.42], [13.28, 0.09, 0.63], [12.2, 8.4, 2.46], [4.6, 10.7, 14.23], [6.9, 4.37, 3.77], [2.06, 2.23, 1.12], [6.28, 2.03, 0.14], [11.41, 10.5, 6.29], [12.18, 3.08, 6.14], [6.87, 4.22, 7.29], [6.1, 5.95, 14.28], [11.46, 3.11, 12.92], [14.8, 10.36, 0.6], [13.39, 7.03, 5.62], [10.77, 12.49, 2.87], [5.26, 9.28, 2.86], [0.58, 0.6, 12.07], [7.7, 11.85, 12.6], [1.29, 3.62, 5.21], [14.8, 6.63, 10.69], [13.13, 13.32, 8.96], [8.99, 5.52, 9.6], [1.88, 11.47, 11.04], [3.62, 12.27, 6.99], [1.31, 4.67, 12.52], [3.89, 13.71, 13.65], [10.7, 9.43, 10.69], [12.45, 5.47, 9.71], [4.81, 2.47, 3.76], [13.99, 4.92, 1.38], [9.28, 1.55, 4.0], [11.22, 2.11, 2.16], [3.44, 5.55, 2.37], [6.51, 12.93, 1.99], [0.24, 13.42, 13.91]]}}, "density": {"method": "The volume that VASP's r²SCAN+rVV10 gave after the learned potential's quench.", "known_error": "It was about 4% under the measured density in 32 chalcogenide glasses and films.", "g_per_cm3": 5.88}, "thermal_conductivity": {"method": "Calculated by the harmonic theory of Allen and Feldman, in r²SCAN+rVV10 without spin, by our plane-wave PAW DFT code. That relaxed the cell's atoms again at its volume, to 0.003 eV/Å, and found its force constants by perturbation theory, at 300 eV and Γ. They were interpolated to 4×4×4 wavevectors. The long-ranged forces of the Born charges are left out in this cell, where the filled and empty levels at that k-point, which may be a defect's, lie within 0.5 eV, and the levels there are smeared by 0.05 eV. A mode's diffusivity sums its couplings to the others by the heat flux, and we gave that sum's delta function a Gaussian's standard deviation of 0.28 meV, which is four spacings of the lower half of the modes. The modes have Bose–Einstein statistics, and the structure is frozen at every temperature. Anharmonicity, the long free paths of sound waves, any electrons' heat and a film's interfaces are left out.", "known_error": "It usually reads low, and it failed its check on changes. For about 35 chalcogenide glasses and films at room temperature, it gave a median of about 0.75 of the measured value, and 0.6 to 1.15 for eight in ten. Most bulk selenides read about 0.7, as did Ge₂Sb₂Te₅, the best-measured film, while one laboratory's films and two Te-rich glasses mostly read high. It followed the changes among bulk Ge–Ga–Se glasses, but among like tellurides it did worse than assuming none. Other temperatures are unchecked, and many such glasses soften or crystallise below 600 K.", "cautions": ["Some of these results are doubtful; see the notes after them."], "at_300_k_w_per_m_k": 0.181, "along_x_y_and_z_at_300_k_w_per_m_k": [0.18, 0.182, 0.182], "by_temperature_w_per_m_k": {"100 K": 0.17, "150 K": 0.177, "200 K": 0.179, "250 K": 0.181, "300 K": 0.181, "400 K": 0.182, "500 K": 0.182, "600 K": 0.183}, "notes_on_the_results": {"cautions": ["In this cell, some interpolated modes away from Γ are imaginary, and are left out."]}}, "notes_on_the_results": {"remarks": ["3 of the 6 melts showed Bragg peaks at first, and ended amorphous only when cooled again, faster.", "1 of the 6 melts ended with crystallites or stacked layers, and is left out."]}, "run_times": ["r²SCAN+rVV10 relaxation, perturbation theory and Allen–Feldman sums in our DFT code (98 atoms): 1,126 s on 16 vCPUs (AMD EPYC)."]}